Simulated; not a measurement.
{"formula": "Fe2As", "space_group": "P4/nmm", "property": "the elastic constants, and the bulk, shear and Young's moduli, in a hybrid", "method": {"name": "small strains in a hybrid, starting from the crystal as relaxed in B3LYP", "program": "dft", "run_in": "B3LYP", "in_general": "The crystal is strained slightly along each independent direction, in the hybrid that relaxed it and its own magnetic order. Each cell's atoms are relaxed on a coarse k-mesh, and r²SCAN's change of stress on a fine one corrects for that, except in a magnetic or correlated insulator, or where a strain nearly closes r²SCAN's gap. The moduli are Hill's means at 0 K. The DFT code relaxes the crystal and each strained cell's atoms, and gives the stresses. Our own scripts combine them and fit the constants.", "caveats": ["Those differ slightly, which adds to the error of any difference between the runs, and can by itself fail a check."]}, "caution": "Some of these results are doubtful; see the notes after them.", "values": {"bulk_modulus_in_GPa": null, "shear_modulus_in_GPa": null, "Young's_modulus_in_GPa": null}, "structure": {"origin_choice": 2, "cell": {"a": 3.963, "c": 5.808}, "sites": [["Fe", "2a", 0.75, 0.25, 0], ["Fe", "2c", 0.25, 0.25, 0.2683], ["As", "2c", 0.25, 0.25, 0.7207]], "relaxed_in": "B3LYP", "starting_structure": "a measured one from the Crystallography Open Database"}, "notes_on_the_results": {"notes": ["There are no reliable elastic constants in B3LYP. A strained cell lies 1.6 meV per atom lower than it would if its stress were linear in the strain, so the stresses give no reliable elastic constants. That can happen where a strain lets an open shell's orbitals or spins settle into another state, or where the crystal is near an instability.", "A linear fit to the stresses all the same gives, in GPa, C₁₁ = 74.3, C₁₂ = 112, C₁₃ = 89.8, C₃₃ = 163, C₄₄ = 27.8, C₆₆ = 48.6 (atoms relaxed under strains of about 2%, x along a and y in the plane of a and b). By those the crystal would be mechanically unstable. These numbers may be far off, and don't count as results."]}, "run_times": {"this_calculation": ["r²SCAN relaxation in a fixed cell for the elastic constants, 5 runs (12 atoms, 1,125 k-points, spin-polarised): from 53 s (3 steps) to 7.7 min (6 steps) on 16 vCPUs, summing to 16 min.", "B3LYP relaxation in a fixed cell for the elastic constants, 5 runs (12 atoms, 18 k-points, spin-polarised): from 2.6 min (5 steps) to 9.1 min (7 steps) on 16 vCPUs, summing to 36 min.", "r²SCAN single point for the elastic constants, 9 runs (12 atoms, spin-polarised): from 6 s (18 k-points) to 12 s (36 k-points) on 4 vCPUs, summing to 78 s.", "r²SCAN single point for the elastic constants, 5 runs (12 atoms, 1,125 k-points, spin-polarised): 34 to 64 s each on 16 vCPUs, summing to 3.8 min.", "B3LYP single point for the elastic constants, 4 runs (12 atoms, 36 k-points, spin-polarised): 92 s to 2.6 min each on 16 vCPUs, summing to 9.2 min.", "Together these used 17 vCPU-hours."]}}